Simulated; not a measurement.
{"defect": "Zn in place of Al", "place": "0.7 Å into the amorphous Al₂O₃ from interface 1, amorphous InGa₃Zn₂O₈ under amorphous Al₂O₃", "stack": "amorphous Al₂O₃ on amorphous InGa₃Zn₂O₈", "series": ["Zn on the Al site of amorphous Al₂O₃ in a stack of amorphous Al₂O₃ on amorphous InGa₃Zn₂O₈, by its depth at interface 1, amorphous InGa₃Zn₂O₈ under amorphous Al₂O₃"], "model": "The clean cell has 270 atoms and is 11.0 × 11.0 Å in the plane. It repeats 14 Å of amorphous InGa₃Zn₂O₈ and 11 Å of amorphous Al₂O₃, with no vacuum. The periodic stack has 14 Å of amorphous InGa₃Zn₂O₈ and 11 Å of amorphous Al₂O₃, with two abrupt interfaces and no hydrogen. Both glasses were melted and quenched together, with walls to keep their cations from mixing, on the learned potential NEP89, and then annealed on the learned potential PET-MAD, while a restraint kept the layers from polarising along the normal. This one was chosen from 8 that r²SCAN relaxed, by their energies, gaps, built-in fields and odd coordinations. It was quenched as InGaZnO₄, and Ga then replaced half of the In, evenly in depth and on the sites with fewer neighbours. r²SCAN aged it by keeping whichever of 1022 local disturbances lowered it, and relaxed its atoms and its period at a fixed area. The glass rearranged on that replacement, with atoms moving by up to 2.2 Å, so a site may have other neighbours than in the InGaZnO₄ stack. It is one model of many possible local structures.", "method": "Plane-wave PAW DFT in our DFT code, with waves that fade out about a cutoff of 510 eV and end at 561, the one k-point (¼, ¼, ¼) and 0.01 eV of Gaussian smearing. The meta-GGA r²SCAN and the screened hybrid HSE06 each relaxed all the atoms, at a fixed lattice. The learned potential PET-MAD, which knows no charge, relaxed 44 starts near this site and proposed 12 forms. Rough neutral single points, and then the relaxed states' orbitals, suggested which charges could be stable with the Fermi level between about 0.0 and 4.5 eV on HSE06's scale below. No charge past ±4 was tried, nor past ±2 in a cell that differs from the clean one only by an O atom or an added H. r²SCAN relaxed the likeliest forms, and some that were built by rule, with the charge +1, 0 or −1. In each charge that it held, it also relaxed any new form among the lowest two that another learned potential found from those forms and 32 or more distortions. That search had two rounds, whose starts and forms are counted together, repeats included. The second had more and other distortions, and handed up to twice as many forms to r²SCAN. HSE06 relaxed the lowest of them and further starts, with the charge +1, 0 or −1. Each charge's lowest state was then solved again, in every functional, with a free spin and a search for lower electronic states. A charge counts only if it stays at the defect. Its periodic images are removed by this study's own solution of Komsa and Pasquarello's model, with a Gaussian charge and a fitted dipole between layers of calculated permittivity, lined up at the far atoms. As a check, HSE06 relaxed each state again in a cell of twice the area, without that search. A layer's band edges are calculated apart, in the same functional on a k-mesh, and lined up by the potential at its inner atoms. They are the bulk material's, and lack a thin layer's confinement, though a monolayer's are those of the lone sheet. A crystal's have r²SCAN's shift from spin–orbit coupling, which nothing else has, and a glass's lie in the tails of its bands. No energy has vibrations or temperature.", "known_errors": "Against 10 measured levels of dangling bonds at Si and SiC under SiO₂, HSE06 was 0.58 eV off on average (28% of the gap). That failed our check, as it did no better between like cases than predicting no change. On Si its +1/0 levels were on average 0.31 eV too low (28%), and its 0/−1 levels 0.13 eV too high (12%). On SiC those of a C adatom over a second-layer C, which may not be the measured centre, were 2.01 eV too high (62%). Against 46 measured levels of main-group defects in bulk crystals, placed in the middle of such stacks' channels, HSE06 gave a value for 43, and was 0.13 eV off on average (7% of the gap). That missed our marks, but beat predicting no change between like cases. Against 24 measured levels of transition metals placed likewise, HSE06 was 0.18 eV off on average (13% of the gap). That passed our check. Against 9 measured levels in insulators, which are less surely assigned, HSE06 gave a value for 7, and was 0.54 eV off on average (8% of the insulator's calculated gap), mostly too low. That missed our marks, but beat predicting no change between like cases. Against 36 measured valence offsets at insulators, HSE06 was 0.73 eV off on average (36% of their size), mostly too low. That missed our marks, but beat predicting no change between like cases. HSE06's isotropic hyperfine couplings were a median of 22% from 9 measured ones. That missed our marks, but beat predicting no change between like cases. A 4×4 k-mesh moved r²SCAN's formation energies of seven defects by up to 0.03 eV (about 1%) in a stack on Si that is 12 Å wide, and a Si vacancy's by 0.18 eV (about 5%) in one of 11 Å. The search for forms had one round unless the method says two, and it can miss a lower one, above all in a glass. After one round, a harder search put some charge over 0.1 eV lower in r²SCAN in 18 of 70 random defects, by 0.55 eV on average (19% of those formation energies) and up to 1.3. After two, a third round did so in 8 of 50 others, by 0.47 eV on average (23% of those formation energies) and up to 1.0. A state with fewer than two unpaired electrons had our DFT code's light search for lower electronic states, and its standard one lowered none of 180 such states. In 139 defects, VASP's r²SCAN levels on the same structures differed by 0.02 eV on average (0.8% of the first layer's HSE06 gap).", "notes": ["In HSE06's charge +1 the stack's own anions have bonded to each other (O226–O240), which takes two holes. A level that makes such a bond may be the stack's own, and the search reaches it beside only some defects.", "A cell of twice the area moves HSE06's energy of charge +1 by -0.30 eV, so the values aren't converged to better than that.", "In a cell of twice the area, charge +1 relaxed to other bonds, which is part of its change there.", "The defect may have further levels in its own layer's wider gap, since a charge whose orbital lies in the bands of amorphous InGa₃Zn₂O₈ can't be kept on it here.", "A level within about 1 eV of an edge of amorphous Al₂O₃ may be that of a carrier which the glass traps by itself, beside the defect.", "In HSE06 the valence band of amorphous Al₂O₃ reaches into the gap of amorphous InGa₃Zn₂O₈, to 0.27 eV, so a level or a Fermi level under that lies in that band."], "conventions": "Edges, levels and orbitals count from each functional's own valence edge of amorphous InGa₃Zn₂O₈, where that layer comes nearest to the defect. A formation energy has the Fermi level there, and exchanges atoms with hcp Zn and fcc Al. A solid element has its r²SCAN structure, a dense k-mesh, and no spin unless it's Cr, Mn, Fe, Co or Ni. A hybrid's energy for a metal is a doubtful zero, as the program often warned there of an unstable state, and its search lowered Co and Ni by 0.1 to 0.3 eV an atom. Atoms keep their numbers in the clean stack. The near atoms' places count from the defect's centre, with z across the layers. Each is at its periodic image nearest that, so a bond may cross the cell's edge. An IAO charge is an atom's charge in our DFT code's intrinsic atomic orbitals. A distortion includes any shift of whole layers against each other, which so small a cell can exaggerate.", "the_site_in_the_clean_stack_in_HSE06": {"atoms": [{"atom": "Al180", "bonds_angstrom": ["O 1.842", "O 1.856", "O 1.861", "O 1.863", "O 2.051", "O 2.220"], "iao_charge": 1.29}]}, "band_edges_eV": {"HSE06": {"amorphous InGa₃Zn₂O₈": {"valence": 0.0, "conduction": 2.86}, "amorphous Al₂O₃": {"valence": 0.27, "conduction": 5.71}}, "HISS": {"amorphous InGa₃Zn₂O₈": {"valence": 0.0, "conduction": 3.81}, "amorphous Al₂O₃": {"valence": 0.21, "conduction": 6.72}}, "TASK": {"amorphous InGa₃Zn₂O₈": {"valence": 0.0, "conduction": 2.71}, "amorphous Al₂O₃": {"valence": 0.16, "conduction": 6.28}}, "r²SCAN": {"amorphous InGa₃Zn₂O₈": {"valence": 0.0, "conduction": 1.71}, "amorphous Al₂O₃": {"valence": 0.21, "conduction": 4.58}}}, "lowest held charges as the Fermi level rises through the gap of amorphous InGa₃Zn₂O₈": {"HSE06": ["+1", "0", "−1"], "HISS": ["+1", "−1"], "TASK": ["−1"], "r²SCAN": ["−1"]}, "charge_transition_levels": [{"charges": "+1/0", "eV": {"HSE06": 0.38, "HISS": 0.98, "TASK": -1.08}, "against amorphous InGa₃Zn₂O₈": {"in the gap": ["HSE06", "HISS"], "under the valence edge": ["TASK"]}, "in_HSE06": {"both_charges_can_be_the_lowest": true, "mass_weighted_distortion_angstrom_root_u": 5.6, "note": "The two charges differ in their bonds, so the distortion and any relaxation energy include that rebonding, which may have a barrier.", "from the edges of amorphous InGa₃Zn₂O₈, eV": {"over_valence": 0.38, "under_conduction": 2.49}, "from the edges of amorphous Al₂O₃, eV": {"over_valence": 0.1, "under_conduction": 5.34}, "eV in a cell of twice the area": 0.69}}, {"charges": "0/−1", "eV": {"HSE06": 0.6, "HISS": 0.92, "TASK": -0.21}, "against amorphous InGa₃Zn₂O₈": {"in the gap": ["HSE06", "HISS"], "under the valence edge": ["TASK"]}, "in_HSE06": {"both_charges_can_be_the_lowest": true, "mass_weighted_distortion_angstrom_root_u": 3.6, "from the edges of amorphous InGa₃Zn₂O₈, eV": {"over_valence": 0.6, "under_conduction": 2.26}, "from the edges of amorphous Al₂O₃, eV": {"over_valence": 0.33, "under_conduction": 5.11}, "at the fixed atoms of charge 0": {"vertical_level_eV": 2.34, "relaxation_energy_eV": 1.73}, "eV in a cell of twice the area": 0.63}}], "U = E(q+1) + E(q−1) − 2E(q), in eV, by q": {"0": {"HSE06": 0.23, "HISS": -0.06, "TASK": 0.87}}, "charge_states": [{"charge": "+1", "formation_energy_eV": {"HSE06": 5.96, "HISS": 5.69}, "in_HSE06": {"net_spin_moment_mu_B": 0, "atoms": [{"atom": "Zn271", "bonds_angstrom": {"O268": 1.917, "O259": 1.918, "O254": 1.996, "O260": 2.04}, "bond_angles_degrees": [95.4, 100.2, 104.9, 114.4, 114.7, 126.8], "iao_charge": 1.56}, {"atom": "O82", "bonds_angstrom": {"Al153": 1.776, "Al172": 1.859, "Al171": 2.252}, "bond_angles_degrees": [83.3, 113.9, 162.4], "iao_charge": -0.88, "iao_charge_in_the_clean_stack": -0.87}, {"atom": "Al149", "bonds_angstrom": {"O105": 1.735, "O134": 1.766, "O204": 1.774, "O130": 1.798}, "bond_angles_degrees": [92.3, 92.7, 114.6, 115.4, 118.0, 118.2], "iao_charge": 1.3, "iao_charge_in_the_clean_stack": 1.29}, {"atom": "Al153", "bonds_angstrom": {"O254": 1.721, "O202": 1.728, "O82": 1.776, "O226": 1.909}, "bond_angles_degrees": [93.8, 96.4, 101.2, 117.1, 117.9, 131.2], "iao_charge": 1.35, "iao_charge_in_the_clean_stack": 1.29}, {"atom": "O240", "bonds_angstrom": {"O226": 1.488, "Al164": 1.877, "Zn47": 2.076}, "bond_angles_degrees": [72.7, 109.9, 113.9], "iao_charge": -0.5, "iao_charge_in_the_clean_stack": -0.94}, {"atom": "Al172", "bonds_angstrom": {"O61": 1.753, "O204": 1.819, "O229": 1.844, "O82": 1.859, "O221": 1.956}, "iao_charge": 1.27, "iao_charge_in_the_clean_stack": 1.26}], "new_bonds_angstrom": {"O226–O240": 1.49, "O254–Zn271": 2.0, "O259–Zn271": 1.92, "O260–Zn271": 2.04, "O268–Zn271": 1.92}, "broken_bonds_angstrom": {"O82–Al149": 2.49, "Al153–O240": 2.34, "Al172–O240": 2.75}, "largest_move_of_a_host_atom_angstrom": {"within 5 Å": 0.69, "beyond": 0.25}, "included_correction_for_periodic_images_eV": 0.1, "near_atoms_angstrom": {"Zn271": [0.02, 0.14, -0.11], "O254": [-1.65, -0.75, 0.54], "O260": [1.93, -0.27, 0.47], "O268": [-0.33, -0.16, -1.97], "O259": [-0.3, 1.94, 0.47], "O230": [0.47, 0.08, 2.58], "O226": [0.29, -2.56, 0.6], "Al147": [0.34, 1.75, 2.11], "Al153": [-1.44, -2.26, 1.34], "Al192": [2.15, -1.97, 1.07], "Al169": [-3.08, -0.51, -0.42], "Ga14": [3.0, 0.43, -1.03], "O138": [2.33, -0.9, -2.18], "Ga3": [0.72, -1.24, -3.0], "Ga12": [-1.68, 0.66, -2.94], "O262": [2.03, 2.08, 1.9], "Al168": [-1.72, 2.98, 0.57], "Zn47": [0.54, -3.63, -1.27], "O202": [-1.09, -2.24, 3.03], "O105": [-3.19, -1.95, -1.37], "O240": [-0.03, -4.01, 0.69], "O82": [-2.87, -3.32, 1.45], "O61": [-1.38, 4.51, 1.41], "Al149": [-3.67, -3.55, -0.9], "O204": [-2.4, -4.72, -0.49], "Al164": [1.28, -5.03, 1.55], "Al172": [-2.48, -5.13, 1.28], "O130": [-3.76, -4.1, -2.6], "O134": [-5.19, -3.62, 0.0], "O221": [-2.15, -5.04, 3.21], "Al171": [-4.96, -4.07, 1.81], "O229": [-4.22, 5.28, 1.29]}}, "change of HSE06's formation energy in a cell of twice the area, eV": -0.3}, {"charge": "0", "formation_energy_eV": {"HSE06": 6.33, "HISS": 6.67}, "in_HSE06": {"net_spin_moment_mu_B": 1, "atoms": [{"atom": "Zn271", "bonds_angstrom": {"O268": 1.954, "O259": 1.957, "O254": 2.002, "O260": 2.143, "O226": 2.182}, "iao_charge": 1.58}, {"atom": "O226", "bonds_angstrom": {"Al192": 1.808, "Al153": 1.946, "Zn47": 2.008, "Zn271": 2.182}, "bond_angles_degrees": [94.5, 98.4, 99.1, 110.2, 121.1, 135.0], "iao_charge": -0.8, "iao_charge_in_the_clean_stack": -0.97}, {"atom": "O240", "bonds_angstrom": {"Al164": 1.827, "Al153": 1.948, "Zn47": 2.007}, "bond_angles_degrees": [98.4, 103.2, 131.5], "iao_charge": -0.78, "iao_charge_in_the_clean_stack": -0.94}, {"atom": "O82", "bonds_angstrom": {"Al172": 1.845, "Al153": 1.871, "Al176": 2.099, "Al171": 2.223}, "bond_angles_degrees": [84.3, 88.5, 93.8, 98.9, 105.3, 169.6], "iao_charge": -0.87, "iao_charge_in_the_clean_stack": -0.87}, {"atom": "Al149", "bonds_angstrom": {"O105": 1.732, "O134": 1.755, "O204": 1.764, "O130": 1.789}, "bond_angles_degrees": [92.7, 93.4, 114.8, 115.5, 117.8, 118.6], "iao_charge": 1.31, "iao_charge_in_the_clean_stack": 1.29}, {"atom": "Al172", "bonds_angstrom": {"O61": 1.757, "O204": 1.821, "O82": 1.845, "O229": 1.865, "O221": 1.973}, "iao_charge": 1.27, "iao_charge_in_the_clean_stack": 1.26}], "new_bonds_angstrom": {"O82–Al176": 2.1, "O226–Zn271": 2.18, "O254–Zn271": 2.0, "O259–Zn271": 1.96, "O260–Zn271": 2.14, "O268–Zn271": 1.95}, "broken_bonds_angstrom": {"O82–Al149": 2.66, "Al172–O240": 2.48}, "largest_move_of_a_host_atom_angstrom": {"within 5 Å": 0.3, "beyond": 0.23}, "hirshfeld_spins": {"O226": 0.43, "O240": 0.38}, "hyperfine_couplings_MHz": [{"atom": "O226", "isotope": "O-17", "isotropic": -40.1, "principal_values": [-200.8, 39.4, 41.0]}, {"atom": "O240", "isotope": "O-17", "isotropic": -37.2, "principal_values": [-177.1, 32.0, 33.6]}, {"atom": "O260", "isotope": "O-17", "isotropic": -15.4, "principal_values": [-34.1, -6.1, -5.9]}, {"atom": "Zn271", "isotope": "Zn-67", "isotropic": -21.1, "principal_values": [-26.7, -22.1, -14.4]}], "localised_orbitals": [{"eV": 1.65, "spin": "down", "filling": 0.0, "share_on_the_near_atoms": 0.54, "largest_shares": {"O226": 0.4, "O240": 0.35}}], "included_correction_for_periodic_images_eV": 0.0, "near_atoms_angstrom": {"Zn271": [0.0, 0.0, 0.0], "O268": [-0.32, -0.19, -1.92], "O259": [-0.33, 1.87, 0.45], "O254": [-1.69, -0.9, 0.58], "O260": [2.08, -0.09, 0.49], "O226": [0.48, -2.08, 0.44], "O230": [0.46, 0.08, 2.53], "Al147": [0.34, 1.75, 2.09], "Al153": [-1.23, -2.46, 1.28], "Al192": [2.18, -1.86, 1.04], "Al169": [-3.07, -0.57, -0.4], "Ga14": [3.01, 0.55, -1.06], "Ga3": [0.74, -1.26, -2.94], "O138": [2.35, -0.8, -2.18], "Ga12": [-1.65, 0.64, -2.89], "Al168": [-1.73, 2.93, 0.55], "O262": [2.03, 2.16, 1.9], "Zn47": [0.43, -3.48, -0.99], "O105": [-3.23, -1.97, -1.4], "O240": [-0.29, -4.09, 0.78], "O82": [-2.85, -3.36, 1.55], "O61": [-1.43, 4.45, 1.41], "Al149": [-3.73, -3.57, -0.95], "Al164": [1.14, -4.94, 1.54], "O204": [-2.48, -4.73, -0.5], "Al176": [-2.49, -3.27, 3.62], "Al172": [-2.47, -5.15, 1.27], "O130": [-3.78, -4.12, -2.65], "O134": [-5.21, -3.64, 0.0], "O221": [-2.16, -5.1, 3.22], "Al171": [-4.94, -4.07, 1.81], "O229": [-4.24, 5.26, 1.29]}}, "change of HSE06's formation energy in a cell of twice the area, eV": 0.01, "higher_forms_without_the_electronic_search": {"HSE06": [{"eV_higher": 0.1, "net_spin_moment_mu_B": 1, "new_bonds_angstrom": {"O82–Al176": 2.14, "O226–Zn271": 2.02, "O254–Zn271": 2.17, "O259–Zn271": 1.93, "O260–Zn271": 2.09, "O268–Zn271": 1.95}, "broken_bonds_angstrom": {"O82–Al149": 2.62}}]}}, {"charge": "−1", "formation_energy_eV": {"HSE06": 6.93, "HISS": 7.59, "r²SCAN": 6.13}, "in_HSE06": {"net_spin_moment_mu_B": 0, "atoms": [{"atom": "Zn271", "bonds_angstrom": {"O268": 1.962, "O259": 1.97, "O226": 2.015, "O254": 2.018}, "bond_angles_degrees": [75.9, 98.2, 100.6, 102.1, 105.9, 153.4], "iao_charge": 1.57}, {"atom": "O82", "bonds_angstrom": {"Al172": 1.856, "Al153": 1.975, "Al176": 2.061, "Al171": 2.101}, "bond_angles_degrees": [87.7, 91.2, 95.6, 96.0, 98.7, 171.6], "iao_charge": -0.87, "iao_charge_in_the_clean_stack": -0.87}, {"atom": "Al149", "bonds_angstrom": {"O105": 1.734, "O134": 1.751, "O204": 1.755, "O130": 1.792}, "bond_angles_degrees": [92.0, 94.2, 115.2, 116.5, 116.7, 117.9], "iao_charge": 1.31, "iao_charge_in_the_clean_stack": 1.29}], "new_bonds_angstrom": {"O82–Al176": 2.06, "O226–Zn271": 2.01, "O254–Zn271": 2.02, "O259–Zn271": 1.97, "O268–Zn271": 1.96}, "broken_bonds_angstrom": {"O82–Al149": 2.7}, "largest_move_of_a_host_atom_angstrom": {"within 5 Å": 0.37, "beyond": 0.23}, "included_correction_for_periodic_images_eV": 0.08, "near_atoms_angstrom": {"Zn271": [-0.04, -0.05, -0.02], "O259": [-0.34, 1.84, 0.44], "O268": [-0.36, -0.19, -1.96], "O226": [0.49, -1.95, 0.4], "O254": [-1.76, -0.92, 0.61], "O260": [2.19, -0.01, 0.52], "O230": [0.5, 0.08, 2.55], "Al147": [0.35, 1.73, 2.06], "Al192": [2.13, -1.8, 1.02], "Al153": [-1.15, -2.46, 1.26], "Al169": [-3.08, -0.6, -0.42], "Ga14": [3.0, 0.62, -1.06], "Ga3": [0.74, -1.29, -2.9], "O138": [2.33, -0.74, -2.18], "Ga12": [-1.66, 0.64, -2.92], "Al168": [-1.75, 2.89, 0.56], "O262": [2.03, 2.2, 1.92], "O105": [-3.22, -1.98, -1.44], "O82": [-2.88, -3.35, 1.56], "Al149": [-3.74, -3.57, -0.99], "O204": [-2.48, -4.71, -0.55], "Al176": [-2.48, -3.26, 3.58], "Al172": [-2.27, -5.07, 1.23], "O130": [-3.82, -4.1, -2.7], "O134": [-5.21, -3.63, -0.04], "Al171": [-4.85, -4.05, 1.77]}}, "change of HSE06's formation energy in a cell of twice the area, eV": 0.04, "higher_forms_without_the_electronic_search": {"r²SCAN": [{"eV_higher": 0.49, "net_spin_moment_mu_B": 0, "new_bonds_angstrom": {"Zn44–O259": 1.98, "O82–Al176": 2.04, "Al147–O233": 1.86, "Al150–O236": 2.12, "O226–Zn271": 2.08, "O254–Zn271": 2.05, "O259–Zn271": 1.93, "O260–Zn271": 2.23, "O268–Zn271": 2.1}, "broken_bonds_angstrom": {"Zn44–O253": 3.19, "O82–Al149": 2.68, "Al147–O259": 3.04}}]}}], "to_add_to_HSE06's_formation_energies_eV": {"with Al from amorphous Al₂O₃ that is in equilibrium with the element O": -7.49}, "charges_tried_and_not_held": {"r²SCAN": {"+1": "a hole lay in the stack's own filled states, wholly or in part", "0": "the charge or a change of bonds went elsewhere in the stack"}}, "agreement_of_the_functionals": {"formation_energies_of_one_sign": "3 of 3"}, "run_times": ["r²SCAN relaxation in our DFT code, 11 runs (270 atoms): 85 to 1,377 s each on 16 vCPUs (AMD EPYC, Intel Xeon).", "search of the defect's forms with the learned potential PET-MAD, 2 runs (270 atoms): 222 to 339 s each on 16 vCPUs (AMD EPYC).", "r²SCAN single point with a search for lower states in our DFT code, 2 runs (270 atoms): 137 to 198 s each on 16 vCPUs (AMD EPYC).", "r²SCAN rough single points on the proposed forms in our DFT code, 2 runs (270 atoms): 66 to 188 s each on 16 vCPUs (AMD EPYC).", "relaxations with a learned potential, and not DFT, 2 runs (270 atoms): 13 to 15 s each on one shared H100.", "HSE06 relaxation in our DFT code, 2 runs (270 to 540 atoms): 25 to 29 s each on one H200.", "HSE06 single point with a search for lower states in our DFT code (270 atoms): 588 s on 32 vCPUs (AMD EPYC).", "HSE06 relaxation in our DFT code, 2 runs (270 atoms): 1,129 to 1,795 s each on 16 vCPUs (Intel Xeon).", "HSE06 relaxation in our DFT code, 2 runs (270 atoms): 2,076 to 4,645 s each on 32 vCPUs (AMD EPYC, Intel Xeon).", "HSE06 single point with a search for lower states in our DFT code, 4 runs (270 atoms): 36 to 48 s each on one H100.", "HISS single point with a search for lower states in our DFT code, 3 runs (270 atoms): 53 to 73 s each on one H100.", "HISS single point with a search for lower states in our DFT code (270 atoms): 559 s on 32 vCPUs (AMD EPYC).", "TASK single point with a search for lower states in our DFT code, 3 runs (270 atoms): 13 to 16 s each on one H100.", "TASK single point with a search for lower states in our DFT code (270 atoms): 145 s on 16 vCPUs (AMD EPYC).", "r²SCAN relaxation in our DFT code (270 atoms): 23 s on one H100.", "HSE06 relaxation in our DFT code, 3 runs (540 atoms): 50 to 103 s each on one H100."]}